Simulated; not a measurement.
{"formula": "SrTa2O6", "space_group": "C2/m", "property": "band gap under pressure", "method": {"name": "r²SCAN, from cells of slightly less and more volume with the shape and atoms relaxed, at 0 K", "program": "dft", "known_error": "In our tests of r²SCAN on nine mostly stiff crystals without moments, the gap's dE/d ln V was on average 1.0 eV from the measured one and its dE/dP 7 meV per GPa, though a soft crystal's error per GPa can be many times that."}, "notes": ["The slopes leave out spin–orbit coupling, which can change them.", "The remaining notes are on the crystal's structure and ground state.", "In a wide-gap oxide of Ti, V, Nb, Ta, Mo or W, the gap in r²SCAN is typically 0 to 15% below the measured edge of absorption, by our tests."], "caution": "Some of these results are doubtful; see the notes after them.", "structure": {"cell": {"a": 9.982, "b": 3.864, "c": 7.558, "beta": 114.86}, "sites": [["Sr", "2a", 0, 0, 0], ["Ta", "4i", 0.1762, 0, 0.6171], ["O", "4i", 0.0129, 0, 0.6752], ["O", "4i", 0.3005, 0, 0.4363], ["O", "4i", 0.3258, 0, 0.8604]], "relaxed_in": "r²SCAN", "starting_structure": "a calculated one from the Alexandria database"}, "values": {"gap_slope_with_pressure_meV_per_GPa": 1.2, "gap_slope_with_log_volume_eV": -0.11, "least_direct_gap_slope_with_log_volume_eV": -0.11, "hydrostatic_bulk_modulus_GPa": 96.9}, "ground_state": {"method": "r²SCAN", "program": "dft", "energy_above_hull_meV_per_atom": 54, "band_gap_eV": 4.7, "band_gap_with_spin_orbit_eV": 4.69, "magnetic_order": "none"}, "notes_on_the_results": {"notes": ["With 2% less and more volume (steps of 0.02 in ln V), and the shape and atoms relaxed, the pressure changes by +2.03 and −1.85 GPa, which is a bulk modulus of 96.9 GPa. Each 1% of volume changes a by 0.36%, b by 0.18% and c by 0.53%, and the angles too.", "The r²SCAN gap changes by −1 meV when squeezed and by −6 meV when stretched, so dE/d ln V is −0.11 eV and dE/dP is 1.2 meV per GPa. The two sides differ, so that slope is rough.", "The gap stays direct, so the least direct gap has nearly the same slope.", "A slope of under 1 eV in the volume is within the method's error, so even its sign is unsure.", "The remaining notes are on the crystal's structure and ground state.", "The crystal lies 54 meV per atom above another structure of this formula, a measured one (COD 1534928) in space group Pnma."]}, "run_times": {"this_property": ["r²SCAN relaxation in a fixed cell, 7 runs (9 atoms, 288 k-points): from 10 s to 19 s (both of those: 5 steps) on 16 vCPUs (AMD EPYC), summing to 97 s.", "r²SCAN single point with band energies, 3 runs (9 atoms, 72 k-points, bands at 63 k-points): 7 to 9 s each on 4 vCPUs (AMD EPYC), summing to 24 s.", "Together these used 27 vCPU-minutes."]}}